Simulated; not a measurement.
{"formula": "BaSi2O5", "space_group": "C2/c", "property": "point defect", "of": {"defect": "K on Ba's site", "site": ["Ba", "8f", 0.1638, 0.4523, 0.4362]}, "method": {"name": "HSE06 supercell at one k-point, with the atoms held where r²SCAN left them after a search in PBEsol, and corrected for its size", "program": "VASP 6.6.1, with our DFT code for the band gap and the permittivities, and pydefect 0.10.1 for the correction", "known_error": "Only two deep acceptors' levels were checked, which were 0.06 and 0.13 eV deeper than measured; it binds localised holes less deeply than our study in r²SCAN, by up to 2 eV in the widest gaps."}, "notes": ["Charges from +1 to −1 were calculated, in a supercell of 96 atoms whose images lie 9.3 Å apart. There, at one mean-value k-point, away from Γ, VASP relaxed nine defect structures with PBEsol, and then, with r²SCAN, the best at each charge that the defect held. A relaxation stops, often at its first step in the second functional, once it is predicted to gain under 4 meV more in the first or 8 meV in the second, and that gain is counted. One that runs out of steps may have up to 50 meV left. The size correction (after Kumagai and Oba) uses a static permittivity of 6.7 to 9.2 by axis. Of two sites it is on the one that is lowest at a charge of −1, by 0.26 eV in PBEsol. Its other charges were started only there, and on another site its levels may differ.", "Only the nearest neighbours are listed, so longer bonds may be left out.", "The remaining notes are on the crystal's structure and ground state.", "The gap in r²SCAN is typically 20 to 30% too narrow, by our tests."], "caution": "Some of these results are doubtful; see the notes after them.", "structure": {"cell": {"a": 23.231, "b": 4.657, "c": 13.655, "beta": 97.53}, "sites": [["Ba", "4a", 0, 0, 0], ["Ba", "8f", 0.1638, 0.4523, 0.4362], ["Si", "8f", 0.0664, 0.1069, 0.7711], ["Si", "8f", 0.1022, 0.4116, 0.1504], ["Si", "8f", 0.237, 0.3758, 0.1795], ["O", "4e", 0, 0.77, 0.25], ["O", "8f", 0.0705, 0.4665, 0.5498], ["O", "8f", 0.0693, 0.1217, 0.1807], ["O", "8f", 0.0864, 0.0064, 0.3789], ["O", "8f", 0.1077, 0.3792, 0.7476], ["O", "8f", 0.1687, 0.322, 0.1355], ["O", "8f", 0.2297, 0.0072, 0.9061], ["O", "8f", 0.2369, 0.4354, 0.7806]], "relaxed_in": "r²SCAN", "starting_structure": "a measured one from the Crystallography Open Database"}, "values": {"host_band_gap_eV": 6.57, "stable_charges": [0, -1], "further_charges_may_be_stable": true, "transition_levels": [{"charges": "0/-1", "above_valence_band_eV": 0.73, "below_conduction_band_eV": 5.84}]}, "ground_state": {"method": "r²SCAN", "program": "our DFT code", "energy_above_hull_meV_per_atom": 0, "magnetic_order": "none"}, "notes_on_the_results": {"notes": ["VASP then ran HSE06 on two of the defect's structures and on the perfect cell, with the atoms held. Those are the states that were stable in r²SCAN or might become so, and the hybrid hasn't tested any other charge. The valence-band top is the perfect cell's highest level, moved by r²SCAN's step from its k-point to the true top, and the gap of 6.6 eV is HSE06's by our DFT code.", "As the Fermi level rises through the gap, the defect's charge goes from 0 to −1. (0/−1) lies 0.73 eV above the valence-band top and 5.84 eV below the conduction-band bottom. No positive state was found to be stable in the gap (but no starting structure put a second hole into the first one's distortion).", "Counting from the valence-band top, the study from r²SCAN's energies, in the same gap, has (0/−1) at 1.79 eV. That study's energy at a charge of 0 isn't plain r²SCAN's, whose self-interaction tends to spread a carrier. The trapped hole's energy is taken from its orbital, as calculated in the same structure without that carrier.", "At a charge of −1, it has 8 O at 2.75 to 3.33 Å, where Ba had 9 O at 2.69 to 3.18 Å (of which 1 O is now 3.44 Å away). At a charge of 0, with one unpaired electron and 81% of the atoms' spin on one O, it has 8 O at 2.77 to 3.14 Å, where Ba had 9 O at 2.69 to 3.18 Å (of which 1 O is now 3.40 Å away).", "With self-interaction taken out, the study in r²SCAN traps a hole 1.79 eV from the valence-band top, at a charge of 0. Methods can differ by half an eV or more on such a carrier, even on one structure.", "HSE06 often makes so wide a gap too narrow, by a few tenths of an eV or, in the widest, by over 2 eV, so levels may lie further from one edge or both than is given, and one just inside the true gap may be missed.", "Another form of this crystal is 5 meV per atom lower, so this one may be unstable to a distortion that this supercell can't hold."]}, "run_times": {"this_property": ["Our DFT code, r²SCAN single point (48 atoms, 15 k-points): 13 s on 16 vCPUs (AMD EPYC).", "Our DFT code, HSE06 single point (48 atoms, 10 k-points): 2.6 min on 32 vCPUs (AMD EPYC).", "Our DFT code, r²SCAN single point with band energies (48 atoms, 48 k-points, bands at 4 k-points): 21 s on 16 vCPUs (AMD EPYC).", "Our DFT code, r²SCAN DFPT Γ-point phonons, permittivity and Born charges with their ground state (48 atoms, 15 k-points, further k-points of its own for the field's response): 2.3 min on 16 vCPUs (AMD EPYC).", "pydefect, finite-size charge corrections, 19 runs: 2 to 3 s each on 4 vCPUs, summing to 47 s.", "Its runs, timed or not, include those on the perfect crystal, and the semilocal search for the defect's structures."]}}